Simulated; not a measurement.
{"material": "perovskite SrTiO₃ with 4 Ba for Sr and 4 Zr for Ti in 8 formula units, with its cations in a quasi-random order, stress-free", "wanted": "its permittivity, soft modes and gap, as a capacitor's dielectric", "series": ["perovskite SrTiO₃ with n times 1 Ba for Sr and 1 Zr for Ti, with its cations in a quasi-random order, stress-free: the share changes", "perovskite SrTiO₃ with 4 M for Sr and 4 Zr for Ti in 8 formula units, with its cations in a quasi-random order, stress-free: M changes", "perovskite SrTiO₃ with 4 Ba for Sr and 4 M for Ti in 8 formula units, with its cations in a quasi-random order, stress-free: M changes", "perovskite SrTiO₃ with 4 Ba for Sr in 8 formula units, made neutral, with its cations in a quasi-random order, stress-free: what makes it neutral changes", "perovskite ATiO₃ with 4 Ba for A and 4 Zr for Ti in 8 formula units, with its cations in a quasi-random order, stress-free: A changes"], "method": "Plane-wave PAW DFT in VASP 6.6.1 (a patched build, r10), at 0 K and without spin, in a neutral periodic cell, Sr₄Ba₄Ti₄Zr₄O₂₄. It has a cutoff of 600 eV, mostly the GW potentials, a correction for Pulay stress, and 8 k-points, moved a quarter of a step off Γ. Its cations' order is the one in that cell whose pair correlations are nearest to a random alloy's. The learned potential PET-MAD searched for distortions from 34 shaken starts, and PBEsol relaxed its lowest 3 minima and went on from the lowest. As the cell repeats, its added Ba and Zr atoms form an endless network of sites under 4 Å apart. Each functional relaxed the atoms and the lattice itself, and went on downhill wherever a vibration at Γ was unstable, alone or with a strain, whose stiffness was taken from the learned potential. So only distortions with this cell's period were tried. Force constants are by central differences: along all 117 directions in PBEsol, and along the soft and polar ones (21 in r²SCAN+rVV10 and 20 in the LDA) in the others, with PBEsol's between the rest. Optical permittivities and Born charges are by perturbation theory, which VASP doesn't have for meta-GGAs. So each permittivity that is labelled r²SCAN+rVV10 has that functional's structure and forces, but PBEsol's optical part and Born charges on that structure. For fields of 1 MV/cm, the atoms are relaxed at fixed strain under the field's forces on their zero-field Born charges, with the symmetry that the field leaves. Gaps are on a finer mesh through Γ. A hybrid's is for the r²SCAN+rVV10 structure, as PBEsol's gap there plus the hybrid's change from it on a coarse mesh. The dielectric-dependent hybrid is PBE0 with its share of exact exchange set to 1 over PBEsol's mean optical permittivity there.", "definitions": "Permittivities are relative and at fixed strain, for one domain with classical ions at 0 K, and have no part from moving walls, hopping defects or carriers. a, b and c are the conventional axes of the ideal perovskite structure, as this cell deforms them. Where it shears them, values along a, b and c are along the three perpendicular directions that lie nearest to them. A mean is a third of the trace. A numerical range is for every force constant being 0.1 eV/Å² stiffer or softer, and a permittivity is given as over a value where a direction that carries a dipole is too flat to resolve. The permittivity between two fields is the change in electric displacement over the change in field, each applied to the relaxed cell. An axis's soft mode is the lowest transverse vibration that gives at least a tenth of the ions' permittivity along it, or else the one that gives most. Where several give about a tenth, a slight change in the forces can change which that is. A negative frequency is an imaginary one. A polar distortion is one that allows a polarisation which the ions on their ideal sites wouldn't, and may be only a dopant's off-centring. Shifts are from the nearest ideal sites, less the anions' mean shift. Their polarisation has no part from the electrons, and includes that of the atoms that move around a dopant or vacancy, which isn't ferroelectricity. Space groups hold within 0.012 Å, and coordinations are Hoppe's effective ones. A cell's framework is the bonds of the cations on Ti's sites, up to 1.3 times each one's mean length. The cell counts as its phase while it keeps most of the ideal framework's bonds, gains few others, and keeps roughly its shape, so it may be tilted, distorted, or rebuilt around a dopant.", "known_errors": ["Against measurements, where the first method is judged by marks that were set beforehand. In these checks alone, a cell with any polar distortion counts as having a 1/ε of 0, since none of the measured crystals is ferroelectric.", "1/ε of titanates and KTaO₃ at room temperature, in r²SCAN+rVV10, PBEsol and the LDA: 5 values are off by a mean 46%, 61% and 32%, or with signs −43%, −61% and −12% (mark 20%). That misses. Scored again afterwards, with each polar cell's own permittivity: 5 values are off by a mean 36%, 42% and 32%, or with signs −33%, −41% and −12%.", "1/ε of rutile, titanates and BaZrO₃ under 50 K, in r²SCAN+rVV10, PBEsol and the LDA: 6 values are off by a mean 32%, 49% and 31%, or with signs −27%, −49% and −2.7% (mark 20%). That misses.", "1/ε between undoped oxides or their axes, in r²SCAN+rVV10, PBEsol and the LDA: 20 changes are off by 23%, 24% and 26% of their mean size (mark 50%); the sign is right in 20, 20 and 20 of 20 (mark 80%). That passes. Scored again afterwards, with each polar cell's own permittivity: 20 changes are off by 24%, 26% and 26% of their mean size; the sign is right in 20, 19 and 20 of 20.", "1/ε with doping or alloying, in rutile, perovskites and MgO, where Al in rutile has only a sign, in r²SCAN+rVV10, PBEsol and the LDA: 7 changes are off by 132%, 122% and 136% of their mean size (mark 50%); the sign is right in 8, 5 and 7 of 10 (mark 80%). That misses. Scored again afterwards, with each polar cell's own permittivity: 7 changes are off by 62%, 72% and 63% of their mean size; the sign is right in 8, 6 and 7 of 10.", "Whether a crystal, alloy or strained film is ferroelectric when cold, in r²SCAN+rVV10, PBEsol and the LDA: it's right in 17, 15 and 17 of 19 (mark 80%). That passes.", "SrTiO₃'s permittivity between ±1 MV/cm at room temperature, from a fit that is probably extrapolated, and which of two directions in rutile a field lowers more, in r²SCAN+rVV10, PBEsol and the LDA: 1 value is off by 39%, 54% and 17%, or with signs 39%, 54% and 17% (mark 30%); the sign is right in 1, 1 and 1 of 1 (mark 100%). That misses.", "Undoped oxides' soft modes at room temperature, in r²SCAN+rVV10, PBEsol and the LDA: 11 values are off by a mean 17%, 27% and 15%, or with signs −14%, −27% and −9% (mark 15%). That misses.", "Undoped oxides' lattice constants at room temperature, in r²SCAN+rVV10, PBEsol and the LDA: 12 values are off by a mean 0.2%, 0.3% and 1.2%, or with signs −0.2%, −0.3% and −1.2% (mark 0.5%). That passes.", "Undoped oxides' optical permittivity, which for the first method is PBEsol's on its structure, in r²SCAN+rVV10, PBEsol and the LDA: 7 values are off by a mean 15%, 16% and 15%, or with signs 15%, 16% and 15% (mark 10%). That misses.", "Undoped oxides' gaps, mostly optical ones, in HSE06, the dielectric-dependent hybrid, r²SCAN+rVV10, PBEsol and the LDA: 18 values are off by a mean 8%, 6%, 29%, 42% and 40%, or with signs −2.6%, 3.0%, −29%, −42% and −40% (mark 10%); 11 changes are off by 38%, 20%, 38%, 48% and 43% of their mean size (mark 50%); the sign is right in 10, 11, 10, 9 and 10 of 11 (mark 80%). That passes.", "Undoped SrTiO₃ is slightly ferroelectric here in r²SCAN+rVV10 and PBEsol, but not in the LDA, so a change that undoes this can raise its permittivity. The real crystal isn't polar even when cold, because of its ions' quantum motion, which is left out here.", "A ferroelectric cell's permittivity is that of one frozen domain. So a dopant or strain that makes it more polar can lower it here, and yet raise it at room temperature, by bringing the Curie point nearer. No such permittivity has a check against measurements.", "A finer k-mesh moved a soft mode's force constant by up to 0.1 eV/Å² in rutile, anatase and SrTiO₃, which is about 3% of a permittivity of 100, and 30% of one of 1,000. Equivalent axes can differ by as much. Four cases were repeated whole on finer meshes, which moved their gaps by under 1%.", "In the first 63 repeats in Quantum ESPRESSO, with other potentials, PBEsol's 1/ε differed by a median 3%. Soft crystals differed more: KTaO₃'s permittivity was about 330 here and 2,500 there, and BaO's 109 and 75.", "A doped cell is one arrangement, and not an average over them. So the arrangement, and the cell's shape, can decide the sign of a change, and of a trend with the share.", "The learned potential slightly favours polar forms. Of the first 135 cells that were searched again from another seed, two ended lower, by 1 and 4 meV per formula unit. "], "doubts": ["Some of these results are doubtful; see the notes after them."], "static_permittivity_along_a_b_c": {"r²SCAN+rVV10": [56.1, 63.2, 63.2], "PBEsol": [58.6, 73.0, 73.4], "LDA": [58.4, 60.4, 71.8]}, "mean_static_permittivity": {"r²SCAN+rVV10": 60.8, "PBEsol": 68.3, "LDA": 63.6}, "principal_static_permittivities": {"r²SCAN+rVV10": [55.6, 58.2, 68.7], "PBEsol": [57.7, 67.2, 80.1], "LDA": [54.4, 62.2, 74.1]}, "optical_permittivity_along_a_b_c": {"PBEsol on the r²SCAN+rVV10 structure": [5.23, 5.27, 5.3], "PBEsol": [5.22, 5.28, 5.3], "LDA": [5.29, 5.34, 5.36]}, "along c (the most polarisable axis in PBEsol)": {"static_permittivity's_numerical_range": {"r²SCAN+rVV10": [59.9, 67.9], "PBEsol": [67.9, 82.9], "LDA": [66.9, 79.7]}, "permittivity_between_fields_of_±1_MV_per_cm": {"r²SCAN+rVV10": 63.3, "PBEsol": 74.5, "LDA": 137}, "polarisation_gained_in_each_field_uC_per_cm2": {"r²SCAN+rVV10": [5.09, 5.95], "PBEsol": [5.73, 7.28], "LDA": [5.56, 18.5]}, "energy_stored_in_each_field_J_per_cm3": {"r²SCAN+rVV10": [2.47, 3.06], "PBEsol": [2.75, 3.79], "LDA": [2.66, 4.23]}}, "soft_mode_along_a_b_c_per_cm": {"r²SCAN+rVV10": [185, 114, 65], "PBEsol": [67, 108, 58], "LDA": [69, 115, 61]}, "its_share_of_the_ions'_permittivity": {"r²SCAN+rVV10": [0.21, 0.18, 0.12], "PBEsol": [0.11, 0.15, 0.23], "LDA": [0.16, 0.12, 0.23]}, "the_cell's_lowest_and_highest_optical_vibration_per_cm": {"PBEsol": [58, 813]}, "gap_eV": {"r²SCAN+rVV10": 3.04, "PBEsol": 2.65, "LDA": 2.59, "HSE06": 4.18, "dielectric-dependent hybrid": 4.38}, "dielectric-dependent_hybrid's_share_of_exact_exchange": 0.19, "space_group": {"r²SCAN+rVV10": "P1, with a polar distortion", "PBEsol": "P1, with a polar distortion", "LDA": "P1, with a polar distortion"}, "a_b_c_A": {"r²SCAN+rVV10": [4.068, 4.067, 4.043], "PBEsol": [4.06, 4.055, 4.029], "LDA": [4.02, 4.021, 3.99]}, "angles_deg": {"r²SCAN+rVV10": [89.9, 90.0, 89.9], "PBEsol": [89.9, 90.0, 90.0], "LDA": [89.9, 90.0, 89.9]}, "volume_per_formula_unit_A3": {"r²SCAN+rVV10": 66.9, "PBEsol": 66.32, "LDA": 64.5}, "mean_polar_shift_of_Ti_along_a_b_c_A": {"r²SCAN+rVV10": [-0.116, 0.069, 0.063], "PBEsol": [-0.124, 0.072, 0.066], "LDA": [-0.109, 0.062, 0.052]}, "polarisation_of_the_ions'_shifts_by_formal_charges_uC_per_cm2": {"r²SCAN+rVV10": 13.0, "PBEsol": 14.4, "LDA": 12.5}, "mean_angle_at_the_anions_that_join_octahedra_deg": {"r²SCAN+rVV10": 168.3, "PBEsol": 167.2, "LDA": 166.8}, "what_explains_them_in_r²SCAN+rVV10": {"by_element": {"Sr": {"mean_bond_A": 2.777, "shortest_bond_A": 2.563, "coordination": 10.4, "largest_shift_A": 0.22, "mean_PBEsol_born_charge_along_a_b_c_e": [2.56, 2.62, 2.56]}, "Ba": {"mean_bond_A": 2.86, "shortest_bond_A": 2.661, "coordination": 11.2, "largest_shift_A": 0.12, "mean_PBEsol_born_charge_along_a_b_c_e": [2.78, 2.73, 2.69]}, "Ti": {"mean_bond_A": 1.947, "shortest_bond_A": 1.821, "coordination": 5.2, "largest_shift_A": 0.2, "mean_PBEsol_born_charge_along_a_b_c_e": [5.79, 5.89, 6.1]}, "Zr": {"mean_bond_A": 2.081, "shortest_bond_A": 2.026, "coordination": 5.9, "largest_shift_A": 0.06, "mean_PBEsol_born_charge_along_a_b_c_e": [6.24, 6.33, 6.35]}, "O": {"largest_shift_A": 0.42, "mean_PBEsol_born_charge_along_a_b_c_e": [-2.89, -2.93, -2.95]}}, "framework's_bonds": {"ideal": 48, "lost": 0, "new": 0}, "valence_edge": {"over_the_mean_potential_at_the_oxygen_cores_eV": 121.86, "elements'_shares": {"O": 0.97}}, "conduction_edge": {"over_the_mean_potential_at_the_oxygen_cores_eV": 124.9, "elements'_shares": {"Ti": 0.81, "Zr": 0.09, "O": 0.08}}}, "changes": {"from": "perovskite SrTiO₃, stress-free", "1000 over the mean static permittivity": {"r²SCAN+rVV10": 14.9, "PBEsol": 11.5, "LDA": 14.2, "methods_agree_on_the_sign": "yes"}, "the permittivity between fields of ±1 MV/cm along the most polarisable axis": {"r²SCAN+rVV10": -175.7, "PBEsol": -192.5, "LDA": -58.0, "methods_agree_on_the_sign": "yes"}, "the gap, in eV": {"r²SCAN+rVV10": 0.66, "PBEsol": 0.53, "LDA": 0.61, "HSE06": 0.69, "dielectric-dependent hybrid": 0.96, "methods_agree_on_the_sign": "yes"}}, "r²SCAN+rVV10_structure": {"cell_A": [[8.137, 0.004, 0.001], [0.004, 8.135, 0.006], [0.001, 0.006, 8.086]], "fractional_positions": {"Sr": "0.0035 0.0119 0.0040; 0.0033 0.0152 0.5023; 0.0004 0.4964 0.0036; 0.4794 0.0099 0.5004", "Ba": "0.0024 0.4982 0.5034; 0.4955 0.0035 0.0014; 0.4938 0.4925 0.0006; 0.4887 0.4948 0.5015", "Ti": "0.2329 0.2490 0.2592; 0.2445 0.2598 0.7621; 0.2413 0.7684 0.7518; 0.7373 0.2482 0.2510", "Zr": "0.2477 0.7518 0.2491; 0.7492 0.2468 0.7501; 0.7526 0.7538 0.2511; 0.7480 0.7524 0.7495", "O": "0.2416 0.2434 0.9943; 0.0093 0.2537 0.2521; 0.2422 0.0084 0.2497; 0.2533 0.2434 0.4921; 0.0100 0.2515 0.7420; 0.2345 0.9947 0.7451; 0.2775 0.7518 0.9898; 0.0024 0.7415 0.2074; 0.2553 0.4897 0.2437; 0.2223 0.7518 0.5066; 0.0124 0.7334 0.7822; 0.2560 0.4855 0.7517; 0.7635 0.2715 0.0077; 0.5088 0.2404 0.2475; 0.7680 0.0101 0.2245; 0.7509 0.2204 0.4918; 0.4913 0.2316 0.7474; 0.7752 0.9997 0.7816; 0.7227 0.7259 0.0003; 0.5005 0.7653 0.2820; 0.7495 0.4903 0.2707; 0.7940 0.7800 0.5003; 0.4931 0.7650 0.7197; 0.7451 0.4980 0.7282"}}, "notes_on_the_results": {"doubts": ["In the LDA a field of 1 MV/cm seems to switch the cell to another polarisation or form, which may even lie slightly lower, so the permittivity between the fields includes that jump, and may not be reversible.", "In r²SCAN+rVV10, PBEsol and the LDA the cell is polar, so its permittivity may be a frozen ferroelectric's, and far from that at room temperature."]}, "run_times": ["a search with the learned potential PET-MAD, 3 runs (20 to 40 atoms): 70 to 202 s each on 16 vCPUs (AMD EPYC, Intel Xeon).", "PBEsol relaxation in VASP, 4 runs (40 atoms): 336 to 652 s each on 32 vCPUs (AMD EPYC, Intel Xeon).", "PBEsol forces on displaced atoms in VASP, 13 runs (40 atoms): 1,502 to 2,878 s each on 32 vCPUs (AMD EPYC, Intel Xeon).", "r²SCAN+rVV10 relaxation in VASP, 2 runs (40 atoms): 1,051 to 1,531 s each on 32 vCPUs (AMD EPYC, Intel Xeon).", "PBEsol permittivity and Born charges by perturbation theory in VASP, 2 runs (40 atoms): 1,164 to 1,319 s each on 32 vCPUs (AMD EPYC).", "r²SCAN+rVV10 forces on displaced atoms in VASP, 8 runs (40 atoms): 1,136 to 1,475 s each on 32 vCPUs (AMD EPYC, Intel Xeon).", "r²SCAN+rVV10 relaxation under constant forces in VASP, 3 runs (40 atoms): 729 to 1,690 s each on 32 vCPUs (AMD EPYC, Intel Xeon).", "r²SCAN+rVV10 levels on a fine mesh in VASP (40 atoms): 1,235 s on 32 vCPUs (AMD EPYC).", "PBEsol relaxation under constant forces in VASP, 2 runs (40 atoms): 653 to 827 s each on 32 vCPUs (AMD EPYC).", "PBEsol levels on a fine mesh in VASP, 2 runs (40 atoms): 499 to 500 s each on 32 vCPUs (Intel Xeon).", "LDA relaxation in VASP (40 atoms): 455 s on 32 vCPUs (Intel Xeon).", "LDA forces on displaced atoms in VASP, 3 runs (40 atoms): 1,338 to 1,839 s each on 32 vCPUs (AMD EPYC).", "LDA permittivity and Born charges by perturbation theory in VASP (40 atoms): 3,268 s on 32 vCPUs (AMD EPYC).", "LDA relaxation under constant forces in VASP, 3 runs (40 atoms): 317 to 1,263 s each on 32 vCPUs (AMD EPYC, Intel Xeon).", "LDA levels on a fine mesh in VASP (40 atoms): 695 s on 32 vCPUs (AMD EPYC).", "HSE06 single point in VASP, 3 runs (20 to 40 atoms): 317 to 1,002 s each on 32 vCPUs (AMD EPYC).", "dielectric-dependent hybrid single point in VASP (40 atoms): 1,197 s on 32 vCPUs (AMD EPYC).", "PBEsol relaxation in VASP, 6 runs (20 atoms): 125 to 1,376 s each on 16 vCPUs (AMD EPYC, Intel Xeon).", "PBEsol forces on displaced atoms in VASP, 3 runs (20 atoms): 1,087 to 1,289 s each on 16 vCPUs (AMD EPYC).", "r²SCAN+rVV10 relaxation in VASP, 4 runs (20 atoms): 293 to 1,271 s each on 16 vCPUs (AMD EPYC, Intel Xeon).", "PBEsol permittivity and Born charges by perturbation theory in VASP, 2 runs (20 atoms): 784 to 1,308 s each on 16 vCPUs (AMD EPYC).", "r²SCAN+rVV10 forces on displaced atoms in VASP, 5 runs (20 atoms): 593 to 1,099 s each on 16 vCPUs (AMD EPYC).", "LDA relaxation in VASP, 2 runs (20 atoms): 296 to 856 s each on 16 vCPUs (AMD EPYC).", "LDA forces on displaced atoms in VASP, 3 runs (20 atoms): 135 to 508 s each on 16 vCPUs (AMD EPYC).", "PBEsol levels on a fine mesh in VASP, 2 runs (20 atoms): 147 to 176 s each on 16 vCPUs (AMD EPYC, Intel Xeon)."]}